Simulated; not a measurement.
{"formula": "Ag2CrO2(PO4)", "space_group": "C2/m", "property": "surface energy and band edges", "of": {"face": "(1 0 0)", "termination": "O, with Ag2O at 1.39 Å beneath it as cut"}, "method": {"name": "r²SCAN on a slab, with HSE06 for the band edges that are marked so", "program": "dft"}, "notes": ["The cut isn't flat, but goes round some atoms.", "The slab is bare and stoichiometric. A learned potential (PET-OMat) chose its cut and starting positions, from which r²SCAN relaxed it, with its middle held.", "The remaining notes are on the crystal's structure and ground state.", "r²SCAN can choose the wrong magnetic order, or give one to a crystal that really has none."], "caution": "Some of these results are doubtful; see the notes after them.", "values": {"surface_energy_J_per_m2": null, "ionisation_energy_eV": null, "electron_affinity_eV": null}, "structure": {"cell": {"a": 12.199, "b": 6.316, "c": 6.332, "beta": 91.31}, "sites": [["Ag", "8j", 0.1041, 0.2547, 0.1262], ["Cr", "4i", 0.1186, 0, 0.5796], ["P", "4i", 0.3458, 0, 0.3437], ["O", "4i", 0.0088, 0, 0.3035], ["O", "4i", 0.2121, 0, 0.7589], ["O", "4i", 0.2183, 0, 0.3238], ["O", "4i", 0.3939, 0, 0.1224], ["O", "8j", 0.1162, 0.3042, 0.5317]], "relaxed_in": "r²SCAN", "starting_structure": "a calculated one from the Open Quantum Materials Database", "slab": {"atoms": 120, "thickness_A": 18.3, "surface_cell": {"a": 8.94, "b": 8.94, "gamma": 89.9}}}, "ground_state": {"method": "r²SCAN", "program": "dft", "energy_above_hull_meV_per_atom": 53, "magnetic_order": "antiferromagnetic", "kind_of_order_is_decided_in_this_method": false}, "notes_on_the_results": {"notes": ["The slab, or the cell that it's set against, may not have kept the crystal's state of spins and orbitals, since the slab has under a quarter of that cell's gap. So its figures are unreliable, and none is given as a value.", "The cut breaks 10.0 Ag–O (2.29 Å) and 5.0 Cr–O (2.18 Å) bonds per nm², besides 10.0 Ag–O (3.00 Å) contacts, for the two new faces together.", "In r²SCAN+U (U = 1 eV on Cr) the crystal has a gap of 0.47 eV. Here it's relaxed and cut without the U, which our slabs keep only for closed shells, or for magnets with a clear gap. The slab's d or f electrons may still have settled in other orbitals than the crystal's, which isn't checked directly.", "The remaining notes are on the crystal's structure and ground state.", "The magnetic order is undecided, since the lowest states are too close to rank with confidence.", "The gap depends on the order: in r²SCAN and on the same k-points, another state, with a net moment of 1.0 μB per formula unit, has a gap that is 0.26 eV narrower.", "Without a U, the gap in r²SCAN of a compound with moments on an open d shell can be several times too narrow."], "on_the_method": {"known_error": "None applies, since it gives no value."}}, "run_times": {"this_property": ["The learned potential PET-OMat, first guess at the structure, which DFT may not use (40 atoms): 26 s on 4 vCPUs (AMD EPYC).", "The learned potential PET-OMat, screening and relaxations of candidate slabs, 5 runs: from 8 s (at most 96 atoms) to 13 min (at most 200 atoms, 7 faces) on 16 vCPUs (Intel Xeon), summing to 32 min.", "r²SCAN relaxation in a fixed cell, 6 runs (spin-polarised, cell with vacuum): from 2.6 min (80 atoms, 9 k-points, 10 steps) to 9.6 min (200 atoms, 6 k-points, 7 steps) on 16 vCPUs (AMD EPYC), summing to 33 min.", "r²SCAN single point, 12 runs (spin-polarised): from 35 s (40 atoms, 72 k-points) to 7.6 min (200 atoms, 12 k-points, cell with vacuum) on 16 vCPUs, summing to 29 min.", "r²SCAN single point with band energies, 5 runs (spin-polarised): from 14 s (40 atoms, 18 k-points, bands at 1 k-point) to 12 min (200 atoms, 12 k-points, bands at 14 k-points, cell with vacuum) on 16 vCPUs (AMD EPYC), summing to 29 min.", "HSE06 single point with band energies (40 atoms, 18 k-points, bands at 2 k-points, spin-polarised): 2.6 min on 32 vCPUs (Intel Xeon).", "HSE06 single point, 3 runs (4 k-points, spin-polarised, cell with vacuum): from 11 min (80 atoms) to 14 min (120 atoms) on 16 vCPUs, summing to 38 min.", "Together these used 44 vCPU-hours.", "These runs were for 3 cuts of its faces together."]}}